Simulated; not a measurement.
{"material": "amorphous SiO₂/largely crystalline HfO₂ with an oxide layer of Ra", "family": "dipole layers between amorphous silica and largely crystalline hafnia", "design": {"dopant": "Ra", "codopant": null, "share": 50}, "added_cations_1e14_per_cm2": {"Ra": 7.26}, "method": "Learned potentials made this structure. NEP89 quenched the two films, and PET-MAD relaxed them, and then, with every mass set to 25 u, melted the middle of the stack at 5000 K, held it at 3200 K for 4.5 ps, cooled it to 1400 K in 9 ps and then to 100 K, and relaxed it. r²SCAN at 500 eV (PAW, Γ point, dipole correction) then relaxed it for up to 12 steps, towards 0.12 eV/Å. Atoms tagged 0 stayed where the potentials put them, and those tagged 2 moved as one body. The undoped stacks' and crystalline oxides' values were calculated beforehand in the DFT code, with the same PAW files. A threshold shift is the vacuum step of a blank, which is the same stack with a layer of HfO₂, less this stack's.", "check_against_measurements": "This method missed its check: for six elements, differences between mean shifts were 0.32 V off, where 0.25 was allowed and predicting no change gives 0.44. That supports a large change's direction, and not its size. The other quantities are unchecked. No measured shift was compared for Ra.", "limits": "There is no silicon channel, gate metal or fixed charge, and the layer was put at the interface by hand. The potentials have no explicit long-range electrostatics. PET-MAD's energies favour large dipoles more than r²SCAN's do, so it probably exaggerates differences between layers. The slab's free faces can set its gap. The melt's height is fixed by an assumed volume for each oxide, which the added thickness mostly repeats.", "note": "This is one small glass. Its step scatters from glass to glass by 0.6 to 1.2 V, depending on the layer, so only the mean of many is a prediction. A state's shares are as the DFT code divides it among the atoms, and another division would give other shares.", "zero_of_the_shifts": "The blank only adds HfO₂ to HfO₂, which should shift nothing, yet its vacuum step lies 0.26 ± 0.05 V from that of the stack with no layer, for an unknown cause. So the zero of these shifts is unsure by about that much, and those from the blank were mostly more negative than the measured ones.", "threshold_shift_of_all_cells_V": {"mean": -1.057, "standard_error": 0.083, "cells": 127, "mean_from_the_stack_with_no_layer": -0.793}, "r2SCAN": {"vacuum_step_hafnia_less_silica_eV": -0.853, "slab_gap_eV": 3.599, "highest_filled_state_shares": {"O": 0.95, "Si": 0.04, "Hf": 0.0, "Ra": 0.01}, "lowest_empty_state_shares": {"O": 0.57, "Si": 0.04, "Hf": 0.07, "Ra": 0.32}, "threshold_shift_V": -0.969, "largest_force_left_eV_per_angstrom": 0.391, "dopants": {"Ra": {"effective_coordination_number": 5.77, "oxygen_bond_angstrom": 2.802, "share_of_its_oxygens_on_Si": 0.65, "share_of_its_oxygens_on_Hf": 0.45}}, "Si_O_Si_bridges": 42, "oxygens_on_one_Si": 12, "O_O_bonds": 0}, "structure_from_the_learned_potentials": {"cell_angstrom": [10.5, 10.5, 30.0], "elements": "O O Si O O O O O O Si Si Si Si O O Si O Si O O O Si Si O O Si O O Si O O O O Si O Si Si O O Si O O O O O O O O Si O O O Si O O O O Si Si Si Si O Si Si O O O O O Si O O Hf O O Hf O Hf Hf O O O Hf Hf O O Hf O Hf O Hf O O O Hf O Hf O O O O O Hf O O O O O O O O O O O O O O O O Hf O O Hf Hf O O O Hf O O Hf Hf O O O Hf O O Hf Hf O Hf Hf Hf O Ra O Ra Ra O O O O O Ra Ra Ra O Ra Ra", "tags": "1100100101001000111011101110101010011110011010010110010101100001001110102121212121212111222222121111122122221112111121111112112222112222122121221111111111111111", "positions_angstrom": [[7.829, 2.291, 12.172], [4.389, 8.448, 9.956], [0.344, 5.976, 6.234], [9.718, 9.804, 5.422], [5.591, 4.698, 10.76], [4.152, 6.838, 7.921], [7.251, 0.693, 5.307], [8.896, 4.4, 11.158], [0.529, 8.757, 7.541], [6.923, 8.54, 12.961], [0.458, 9.596, 8.913], [3.5, 6.407, 6.494], [4.378, 4.896, 11.862], [6.832, 5.11, 6.784], [0.654, 3.058, 7.966], [5.507, 4.121, 6.652], [6.842, 10.374, 9.766], [10.139, 5.386, 11.562], [7.419, 5.342, 9.072], [6.113, 8.684, 7.926], [1.734, 2.271, 10.257], [6.247, 4.194, 9.36], [9.599, 8.191, 11.101], [4.323, 5.068, 6.037], [0.342, 8.639, 12.122], [1.727, 9.374, 11.618], [4.805, 4.862, 13.381], [5.189, 3.599, 8.16], [0.505, 2.074, 9.231], [5.562, 2.706, 5.78], [8.233, 8.344, 11.93], [8.28, 10.356, 7.51], [6.673, 10.094, 13.243], [6.818, 10.139, 8.193], [4.544, 0.043, 5.39], [2.057, 1.326, 13.602], [1.867, 3.328, 11.471], [7.277, 7.694, 14.28], [9.662, 9.177, 9.819], [5.759, 1.071, 5.944], [3.595, 9.379, 7.541], [3.645, 6.284, 11.423], [7.119, 2.883, 9.773], [9.48, 6.137, 7.164], [1.44, 2.742, 12.932], [8.721, 3.647, 7.514], [3.735, 7.748, 5.532], [1.695, 9.348, 9.998], [0.486, 8.895, 5.907], [9.655, 2.143, 10.131], [9.926, 6.692, 10.612], [1.92, 6.02, 6.712], [4.563, 8.34, 8.345], [6.163, 1.281, 16.876], [1.916, 9.595, 5.462], [3.433, 3.636, 11.475], [0.292, 7.362, 5.338], [4.225, 7.784, 11.412], [7.431, 2.161, 16.401], [8.717, 0.44, 6.038], [3.476, 9.358, 5.912], [0.119, 4.393, 5.755], [10.071, 3.192, 6.749], [8.383, 2.891, 10.802], [9.642, 1.796, 6.037], [0.574, 0.648, 8.537], [5.634, 7.845, 12.193], [1.697, 0.331, 12.294], [8.539, 1.249, 15.69], [8.234, 5.179, 7.651], [10.052, 5.741, 13.102], [5.866, 0.78, 7.54], [6.709, 5.799, 23.167], [2.98, 2.073, 17.322], [4.96, 6.912, 22.876], [6.63, 6.727, 19.365], [6.708, 4.426, 24.639], [4.965, 4.113, 20.562], [1.462, 3.135, 24.267], [3.628, 1.327, 13.869], [3.211, 4.426, 24.638], [6.678, 0.315, 20.972], [8.461, 8.385, 24.262], [3.375, 1.487, 19.206], [1.463, 9.64, 22.68], [3.218, 8.275, 20.629], [8.61, 3.993, 20.688], [10.302, 3.033, 20.293], [3.209, 5.799, 23.164], [3.21, 9.676, 24.639], [10.21, 0.552, 23.163], [10.21, 4.428, 24.639], [3.21, 1.985, 24.693], [6.71, 7.235, 24.692], [10.242, 6.591, 19.083], [1.462, 4.39, 22.683], [8.38, 4.826, 17.08], [10.218, 5.612, 21.018], [4.915, 5.431, 19.064], [3.038, 3.006, 20.503], [9.915, 4.128, 16.085], [8.458, 4.39, 22.684], [8.461, 3.135, 24.266], [10.186, 10.276, 20.937], [10.21, 1.987, 24.691], [3.209, 7.234, 24.689], [4.96, 1.664, 22.876], [10.21, 7.238, 24.69], [8.536, 5.168, 19.071], [9.721, 6.572, 17.118], [1.408, 5.271, 18.932], [8.459, 9.64, 22.679], [6.954, 6.302, 17.302], [6.944, 2.927, 20.551], [5.039, 2.787, 18.986], [3.267, 0.3, 21.039], [8.46, 6.914, 22.875], [3.206, 5.51, 20.975], [6.672, 5.465, 20.993], [6.643, 1.449, 19.132], [1.136, 7.951, 19.313], [8.108, 0.066, 18.808], [1.579, 9.576, 20.504], [6.71, 0.549, 23.166], [1.795, 0.228, 18.899], [4.953, 0.172, 18.976], [10.21, 9.678, 24.632], [1.461, 8.385, 24.263], [4.96, 9.637, 22.682], [1.462, 1.666, 22.876], [8.314, 9.53, 20.524], [1.433, 4.216, 20.626], [4.961, 4.388, 22.681], [6.711, 1.985, 24.692], [6.711, 9.676, 24.638], [4.961, 8.383, 24.265], [8.613, 7.843, 19.341], [8.46, 1.666, 22.875], [3.21, 0.549, 23.167], [3.208, 6.77, 19.128], [1.46, 6.915, 22.874], [4.941, 9.324, 20.548], [10.209, 5.8, 23.167], [4.961, 3.134, 24.265], [7.977, 2.775, 17.886], [7.886, 8.727, 16.63], [1.015, 4.646, 11.13], [1.046, 5.944, 15.243], [0.246, 1.863, 17.321], [3.055, 6.563, 17.18], [3.088, 8.683, 12.185], [6.656, 8.242, 20.8], [5.024, 7.938, 18.902], [1.164, 0.877, 14.855], [7.405, 5.091, 13.51], [4.413, 4.285, 16.603], [5.35, 1.023, 11.338], [7.067, 3.654, 15.765], [3.938, 10.419, 16.015], [9.251, 0.558, 13.325]]}, "structure_after_r2SCAN": {"cell_angstrom": [10.5, 10.5, 30.0], "elements": "O O Si O O O O O O Si Si Si Si O O Si O Si O O O Si Si O O Si O O Si O O O O Si O Si Si O O Si O O O O O O O O Si O O O Si O O O O Si Si Si Si O Si Si O O O O O Si O O Hf O O Hf O Hf Hf O O O Hf Hf O O Hf O Hf O Hf O O O Hf O Hf O O O O O Hf O O O O O O O O O O O O O O O O Hf O O Hf Hf O O O Hf O O Hf Hf O O O Hf O O Hf Hf O Hf Hf Hf O Ra O Ra Ra O O O O O Ra Ra Ra O Ra Ra", "tags": "1100100101001000111011101110101010011110011010010110010101100001001110102121212121212111222222121111122122221112111121111112112222112222122121221111111111111111", "positions_angstrom": [[7.781, 2.316, 12.162], [4.388, 8.474, 9.935], [0.344, 5.976, 6.234], [9.718, 9.804, 5.422], [5.679, 4.562, 10.785], [4.152, 6.838, 7.921], [7.251, 0.693, 5.307], [8.9, 4.409, 11.194], [0.529, 8.757, 7.541], [6.942, 8.416, 12.943], [0.458, 9.596, 8.913], [3.5, 6.407, 6.494], [4.411, 4.808, 11.789], [6.832, 5.11, 6.784], [0.654, 3.058, 7.966], [5.507, 4.121, 6.652], [6.878, 10.348, 9.753], [10.101, 5.334, 11.834], [7.425, 5.338, 9.064], [6.113, 8.684, 7.926], [1.67, 2.321, 10.264], [6.284, 4.147, 9.348], [9.704, 8.229, 11.204], [4.323, 5.068, 6.037], [0.458, 8.843, 12.117], [1.907, 9.33, 11.526], [4.757, 4.806, 13.324], [5.189, 3.599, 8.16], [0.473, 2.078, 9.239], [5.562, 2.706, 5.78], [8.369, 8.458, 12.065], [8.28, 10.356, 7.51], [6.504, 9.914, 13.281], [6.818, 10.139, 8.193], [4.544, 0.043, 5.39], [2.368, 1.049, 13.514], [1.907, 3.235, 11.567], [7.124, 7.463, 14.222], [9.7, 9.098, 9.827], [5.759, 1.071, 5.944], [3.595, 9.379, 7.541], [3.738, 6.17, 11.205], [7.189, 2.851, 9.694], [9.48, 6.137, 7.164], [1.625, 2.504, 13.01], [8.721, 3.647, 7.514], [3.735, 7.748, 5.532], [1.742, 9.271, 9.911], [0.486, 8.895, 5.907], [9.642, 2.129, 10.16], [10.063, 6.69, 10.916], [1.92, 6.02, 6.712], [4.563, 8.34, 8.345], [6.542, -0.016, 16.686], [1.916, 9.595, 5.462], [3.47, 3.537, 11.432], [0.292, 7.362, 5.338], [4.307, 7.666, 11.326], [7.841, 0.803, 16.218], [8.717, 0.44, 6.038], [3.476, 9.358, 5.912], [0.119, 4.393, 5.755], [10.071, 3.192, 6.749], [8.371, 2.908, 10.816], [9.642, 1.796, 6.037], [0.574, 0.648, 8.537], [5.748, 7.691, 12.028], [2.265, 0.316, 12.004], [8.928, -0.176, 15.586], [8.234, 5.179, 7.651], [9.886, 5.554, 13.396], [5.866, 0.78, 7.54], [7.11, 4.272, 22.89], [3.402, 0.631, 17.057], [5.361, 5.386, 22.599], [7.054, 5.29, 19.018], [7.108, 2.9, 24.362], [5.325, 2.69, 20.271], [1.862, 1.609, 23.99], [3.889, 1.267, 13.94], [3.612, 2.9, 24.361], [7.074, -1.179, 20.714], [8.861, 6.859, 23.986], [3.782, 0.007, 18.87], [1.863, 8.114, 22.403], [3.614, 6.817, 20.312], [8.976, 2.559, 20.375], [10.676, 1.608, 19.972], [3.61, 4.272, 22.888], [3.61, 8.15, 24.362], [10.611, -0.974, 22.886], [10.611, 2.902, 24.363], [3.611, 0.459, 24.417], [7.111, 5.709, 24.415], [10.658, 5.147, 18.827], [1.862, 2.864, 22.406], [8.826, 3.428, 16.788], [10.606, 4.14, 20.763], [5.309, 3.99, 18.757], [3.377, 1.526, 20.16], [10.299, 2.726, 15.741], [8.859, 2.864, 22.407], [8.861, 1.608, 23.99], [10.581, 8.812, 20.715], [10.611, 0.461, 24.414], [3.61, 5.708, 24.412], [5.361, 0.137, 22.6], [10.611, 5.712, 24.414], [8.907, 3.779, 18.789], [10.19, 5.124, 16.894], [1.836, 3.858, 18.693], [8.859, 8.114, 22.402], [7.404, 4.921, 16.891], [7.374, 1.428, 20.326], [5.443, 1.342, 18.772], [3.684, -1.183, 20.772], [8.86, 5.388, 22.598], [3.624, 4.007, 20.736], [7.067, 3.996, 20.69], [7.034, 0.004, 18.885], [1.499, 6.548, 19.039], [8.532, -1.354, 18.553], [1.977, 8.133, 20.219], [7.11, -0.977, 22.889], [2.141, -1.186, 18.663], [5.374, -1.28, 18.714], [10.61, 8.152, 24.356], [1.862, 6.859, 23.986], [5.36, 8.11, 22.405], [1.862, 0.14, 22.599], [8.726, 8.07, 20.239], [1.818, 2.75, 20.342], [5.362, 2.862, 22.404], [7.112, 0.459, 24.416], [7.111, 8.15, 24.361], [5.361, 6.856, 23.988], [9.044, 6.425, 19.068], [8.86, 0.14, 22.598], [3.61, -0.977, 22.89], [3.624, 5.334, 18.798], [1.86, 5.389, 22.597], [5.348, 7.848, 20.247], [10.61, 4.274, 22.89], [5.362, 1.608, 23.988], [8.392, 1.426, 17.68], [8.675, 7.511, 16.366], [1.031, 4.587, 11.54], [1.515, 4.61, 15.038], [0.658, 0.487, 17.102], [3.4, 5.206, 16.9], [3.14, 8.464, 12.154], [7.072, 6.76, 20.504], [5.453, 6.483, 18.628], [1.442, 0.24, 14.519], [7.282, 4.726, 13.766], [4.824, 2.762, 16.325], [5.416, 1.016, 11.384], [7.522, 2.236, 15.459], [4.555, 9.391, 15.255], [9.456, 0.635, 13.259]]}, "run_times": ["melt and quench of 2 cells with the learned potential PET-MAD, 64 runs (160 atoms): 1,939 to 7,159 s each on 4 vCPUs (AMD EPYC, Intel Xeon).", "r²SCAN relaxation, 127 runs (160 atoms): 325 to 2,593 s each on 16 vCPUs (AMD EPYC, Intel Xeon).", "HSE06 single point, 4 runs (160 atoms): 514 to 801 s each on 16 vCPUs (AMD EPYC, Intel Xeon)."]}